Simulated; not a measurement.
{"material": "β-Al₁.₅Ga₀.₅O₃/β-Al₁.₂₅In₀.₂₅Ga₀.₅O₃ on β-Al₁.₂₅In₀.₂₅Ga₀.₅O₃(−201)", "family": "junctions of β-Ga₂O₃'s alloys", "design": {"substrate": "beta-Al1.25In0.25Ga0.5O3", "face": "-201", "first": "beta-Al1.5Ga0.5O3", "second": "beta-Al1.25In0.25Ga0.5O3"}, "junction": "β-Al₁.₅Ga₀.₅O₃/β-Al₁.₂₅In₀.₂₅Ga₀.₅O₃ on β-Al₁.₂₅In₀.₂₅Ga₀.₅O₃(−201)", "structure": "β-gallia", "substrate": "β-Al₁.₂₅In₀.₂₅Ga₀.₅O₃", "face": "(−201)", "method": {"program": "dft", "version": "0.2.0 for most permittivities and relaxations of superlattices", "settings": "PAW at 520 eV. Each layer is relaxed in r²SCAN as a strained bulk crystal. Its band edges are those of a dielectric-dependent hybrid, which is PBE0 with its share of exact exchange set once to the inverse of the layer's electronic permittivity in r²SCAN. r²SCAN adds the shifts from a finer k-mesh and from spin–orbit coupling. The potentials at the atoms of an r²SCAN superlattice line up the two layers, whose middles are held while the interfaces relax, and the barriers are the mean of its two interfaces'."}, "check_against_measurements": {"summary": "The barrier for electrons was compared with 10 measured junctions of β-(Al,Ga)₂O₃ on β-Ga₂O₃ (Bhuiyan et al., 2020, 2021 and 2023; Wakabayashi et al., 2018), each a valence offset from photoemission plus measured gaps, with up to 52% Al, which was rounded to eighths. Its mean error was 0.07 eV in a value and 0.12 eV in a change between two junctions, but nine of the ten come from one laboratory and are uncertain by 0.15 to 0.2 eV, and four are on (100), which isn't offered here since its calculated value depends by up to 0.2 eV on where the alloy's cell is cut. The barrier for holes, on which the type of alignment rests, failed its check, and the face's effect, alloys with In or more Al, other substrates and the gaps are unchecked.", "properties": {"barrier for electrons": {"bar": "met", "least_change_taken_as_resolved": "0.2 eV"}}, "failed": {"barrier for holes": "an error in a change of 0.133 eV, against a bar of 0.06 and 0.125 for predicting no change"}}, "warnings": "An alloy is one small ordered cell, the interfaces are undoped, and the atoms don't vibrate. Whether a layer could be grown, or would relax its strain, separate or take another structure, is untested.", "definitions": "The barrier for electrons is the second layer's conduction edge less the first's, and that for holes is the first's valence edge less the second's. Of the four methods, the last is the result, and the only one that the check against measurements speaks of. The substrate only sets the lattice in the plane. Strain is positive under tension, against a lattice that in an alloy is interpolated linearly between calculated ones.", "barriers_from_the_first_layer_into_the_second_eV": {"r²SCAN": {"electrons": -0.409, "holes": -0.194}, "HSE06": {"electrons": -0.409, "holes": -0.212}, "dielectric-dependent hybrid": {"electrons": -0.465, "holes": -0.297}, "that hybrid with spin–orbit coupling": {"electrons": -0.464, "holes": -0.297}}, "calculated_alignment": "straddling (type I)", "layers": [{"material": "β-Al₁.₅Ga₀.₅O₃", "is_an_ordered_model_of_an_alloy": true, "strains_along_the_cell_vectors_in_the_plane_percent": [2.28, 2.14], "principal_strains_in_the_plane_percent": [2.14, 2.28], "strain_along_the_growth_percent": -1.42, "mean_bonds_A": {"Al–O": 1.953, "Al–O in tetrahedra": 1.784, "Ga–O in tetrahedra": 1.85}, "electronic_permittivity_r2scan": 3.18, "share_of_exact_exchange": 0.314, "orbitals_of_the_edges_r2scan": {"valence": {"O 2p": 0.983, "Al 3p": 0.008}, "conduction": {"O 2s": 0.3, "O 2p": 0.081, "Al 3s": 0.277, "Al 3p": 0.014, "Ga 4s": 0.328}}, "gap_eV": {"r²SCAN": 4.244, "HSE06": 5.361, "dielectric-dependent hybrid": 6.774, "that hybrid with spin–orbit coupling": 6.774}, "structure_before_relaxing_A": {"symbols": ["O", "O", "O", "O", "O", "O", "O", "O", "O", "O", "O", "O", "Al", "Al", "Al", "Al", "Al", "Ga", "Al", "Ga"], "cell": [[14.651088, 0.0, 0.0], [0.0, 3.005, 0.0], [3.300353, 0.0, 4.515719]], "positions": [[3.250815, 0.0, 0.979911], [10.576359, 1.5025, 0.979911], [12.959736, 0.0, 0.993458], [5.634192, 1.5025, 0.993458], [8.141533, 0.0, 1.196666], [15.467078, 1.5025, 1.196666], [9.809908, 0.0, 3.319054], [2.484364, 1.5025, 3.319054], [4.991705, 0.0, 3.522261], [12.317249, 1.5025, 3.522261], [14.700627, 0.0, 3.535808], [7.375082, 1.5025, 3.535808], [5.001172, 0.0, 0.027094], [12.326716, 1.5025, 0.027094], [12.950269, 0.0, 4.488625], [5.624725, 1.5025, 4.488625], [14.603126, 0.0, 1.738552], [7.277582, 1.5025, 1.738552], [3.348315, 0.0, 2.777167], [10.673859, 1.5025, 2.777167]]}, "structure_after_relaxing_A": {"symbols": ["O", "O", "O", "O", "O", "O", "O", "O", "O", "O", "O", "O", "Al", "Al", "Al", "Al", "Al", "Ga", "Al", "Ga"], "cell": [[14.651088, 0.0, 0.0], [0.0, 3.005, 0.0], [3.409364, 0.0, 4.510418]], "positions": [[3.27066, 0.0, 1.015036], [10.665473, 1.5025, 0.943897], [13.067103, -0.0, 0.916411], [5.632653, 1.5025, 0.964605], [8.235503, 0.0, 1.143861], [15.476524, 1.5025, 1.20653], [9.82495, -0.0, 3.366558], [2.583928, 1.5025, 3.303889], [4.993349, 0.0, 3.594007], [12.427799, 1.5025, 3.545813], [14.789793, -0.0, 3.495382], [7.394979, 1.5025, 3.566522], [4.942885, -0.0, 0.033218], [12.363147, 1.5025, -0.013069], [13.117568, 0.0, 4.477201], [5.697306, 1.5025, 4.523487], [14.660645, 0.0, 1.696434], [7.319306, 1.5025, 1.696035], [3.399807, -0.0, 2.813984], [10.741146, 1.5025, 2.814383]]}}, {"material": "β-Al₁.₂₅In₀.₂₅Ga₀.₅O₃", "is_an_ordered_model_of_an_alloy": true, "strains_along_the_cell_vectors_in_the_plane_percent": [0.0, 0.0], "principal_strains_in_the_plane_percent": [-0.0, 0.0], "strain_along_the_growth_percent": 0.03, "mean_bonds_A": {"In–O": 2.126, "Al–O": 1.95, "Al–O in tetrahedra": 1.782, "Ga–O in tetrahedra": 1.837}, "electronic_permittivity_r2scan": 3.31, "share_of_exact_exchange": 0.302, "orbitals_of_the_edges_r2scan": {"valence": {"O 2p": 0.978, "Al 3p": 0.013}, "conduction": {"O 2s": 0.278, "O 2p": 0.115, "In 5s": 0.178, "In 5p": 0.007, "Al 3s": 0.152, "Al 3p": 0.015, "Ga 4s": 0.251}}, "gap_eV": {"r²SCAN": 3.642, "HSE06": 4.74, "dielectric-dependent hybrid": 6.012, "that hybrid with spin–orbit coupling": 6.013}, "structure_before_relaxing_A": {"symbols": ["O", "O", "O", "O", "O", "O", "O", "O", "O", "O", "O", "O", "In", "Al", "Al", "Al", "Al", "Ga", "Al", "Ga"], "cell": [[14.651088, 0.0, 0.0], [0.0, 3.005, 0.0], [3.392068, 0.0, 4.634212]], "positions": [[3.270717, 0.0, 1.005624], [10.596261, 1.5025, 1.005624], [12.979914, 0.0, 1.019527], [5.65437, 1.5025, 1.019527], [8.165838, 0.0, 1.228066], [15.491382, 1.5025, 1.228066], [9.877318, 0.0, 3.406146], [2.551774, 1.5025, 3.406146], [5.063242, 0.0, 3.614686], [12.388787, 1.5025, 3.614686], [14.772439, 0.0, 3.628588], [7.446895, 1.5025, 3.628588], [5.001722, 0.0, 0.027805], [12.327267, 1.5025, 0.027805], [13.041434, 0.0, 4.606407], [5.715889, 1.5025, 4.606407], [14.638437, 0.0, 1.784172], [7.312892, 1.5025, 1.784172], [3.40472, 0.0, 2.850041], [10.730264, 1.5025, 2.850041]]}, "structure_after_relaxing_A": {"symbols": ["O", "O", "O", "O", "O", "O", "O", "O", "O", "O", "O", "O", "In", "Al", "Al", "Al", "Al", "Ga", "Al", "Ga"], "cell": [[14.651088, 0.0, 0.0], [0.0, 3.005, 0.0], [3.422596, 0.0, 4.6356]], "positions": [[3.061523, 0.0, 1.093968], [10.711436, 1.5025, 0.920294], [13.019776, -0.0, 0.953497], [5.73129, 1.5025, 1.201959], [8.34418, -0.0, 1.187879], [15.372522, 1.5025, 1.263344], [10.072049, -0.0, 3.341979], [2.535779, 1.5025, 3.405126], [4.868585, 0.0, 3.73713], [12.549376, 1.5025, 3.644503], [14.825012, 0.0, 3.584198], [7.254256, 1.5025, 3.604043], [4.96872, 0.0, 0.012117], [12.364194, 1.5025, -0.038933], [13.20154, -0.0, 4.596352], [5.55043, 1.5025, 4.661536], [14.599445, -0.0, 1.779949], [7.444298, 1.5025, 1.753346], [3.312748, -0.0, 2.885083], [10.949687, 1.5025, 2.768632]]}}], "superlattice": {"thicknesses_A": {"β-Al₁.₂₅In₀.₂₅Ga₀.₅O₃": 13.9, "β-Al₁.₅Ga₀.₅O₃": 13.5}, "atoms_held": [1, 4, 7, 10, 13, 16, 19, 22, 25, 28, 31, 34, 37, 40, 43, 46, 49, 52, 55, 58, 61, 64, 67, 70, 73, 76, 79, 82, 85, 88, 91, 94, 97, 100, 103, 106, 109, 112, 115, 118], "structure_before_relaxing_A": {"symbols": ["O", "O", "O", "O", "O", "O", "O", "O", "O", "O", "O", "O", "O", "O", "O", "O", "O", "O", "O", "O", "O", "O", "O", "O", "O", "O", "O", "O", "O", "O", "O", "O", "O", "O", "O", "O", "In", "In", "In", "Al", "Al", "Al", "Al", "Al", "Al", "Al", "Al", "Al", "Al", "Al", "Al", "Ga", "Ga", "Ga", "Al", "Al", "Al", "Ga", "Ga", "Ga", "O", "O", "O", "O", "O", "O", "O", "O", "O", "O", "O", "O", "O", "O", "O", "O", "O", "O", "O", "O", "O", "O", "O", "O", "O", "O", "O", "O", "O", "O", "O", "O", "O", "O", "O", "O", "Al", "Al", "Al", "Al", "Al", "Al", "Al", "Al", "Al", "Al", "Al", "Al", "Al", "Al", "Al", "Ga", "Ga", "Ga", "Al", "Al", "Al", "Ga", "Ga", "Ga"], "cell": [[14.651088, 0.0, 0.0], [0.0, 3.005, 0.0], [5.844792, 0.0, 27.438054]], "positions": [[3.061523, 0.0, 1.093968], [6.484119, 0.0, 5.729568], [9.906715, 0.0, 10.365168], [10.711436, 1.5025, 0.920294], [14.134032, 1.5025, 5.555894], [2.90554, 1.5025, 10.191494], [13.019776, 0.0, 0.953497], [1.791284, 0.0, 5.589097], [5.21388, 0.0, 10.224697], [5.73129, 1.5025, 1.201959], [9.153886, 1.5025, 5.837559], [12.576482, 1.5025, 10.473159], [8.34418, 0.0, 1.187879], [11.766776, 0.0, 5.823479], [15.189372, 0.0, 10.459079], [0.721434, 1.5025, 1.263344], [4.14403, 1.5025, 5.898944], [7.566626, 1.5025, 10.534544], [10.072049, 0.0, 3.341979], [13.494645, 0.0, 7.977579], [16.917241, 0.0, 12.613179], [2.535779, 1.5025, 3.405126], [5.958375, 1.5025, 8.040726], [9.380971, 1.5025, 12.676326], [4.868585, 0.0, 3.73713], [8.291181, 0.0, 8.37273], [11.713777, 0.0, 13.00833], [12.549376, 1.5025, 3.644503], [15.971972, 1.5025, 8.280103], [4.74348, 1.5025, 12.915703], [14.825012, 0.0, 3.584198], [3.59652, 0.0, 8.219798], [7.019116, 0.0, 12.855398], [7.254256, 1.5025, 3.604043], [10.676852, 1.5025, 8.239643], [14.099448, 1.5025, 12.875243], [4.96872, 0.0, 0.012117], [8.391316, 0.0, 4.647717], [11.813912, 0.0, 9.283317], [18.208986, 1.5025, 27.399121], [1.135702, 1.5025, 4.596667], [4.558298, 1.5025, 9.232267], [13.20154, 0.0, 4.596352], [1.973048, 0.0, 9.231952], [5.395644, 0.0, 13.867552], [5.55043, 1.5025, 4.661536], [8.973026, 1.5025, 9.297136], [12.395622, 1.5025, 13.932736], [14.599445, 0.0, 1.779949], [3.370953, 0.0, 6.415549], [6.793549, 0.0, 11.051149], [7.444298, 1.5025, 1.753346], [10.866894, 1.5025, 6.388946], [14.28949, 1.5025, 11.024546], [3.312748, 0.0, 2.885083], [6.735344, 0.0, 7.520683], [10.15794, 0.0, 12.156283], [10.949687, 1.5025, 2.768632], [14.372283, 1.5025, 7.404232], [3.143791, 1.5025, 12.039832], [13.538448, 0.0, 14.921836], [16.947812, 0.0, 19.432254], [5.706088, 0.0, 23.942672], [6.282173, 1.5025, 14.850697], [9.691537, 1.5025, 19.361115], [13.100901, 1.5025, 23.871533], [8.683803, 0.0, 14.823211], [12.093167, 0.0, 19.333629], [15.502531, 0.0, 23.844047], [15.900441, 1.5025, 14.871405], [4.658717, 1.5025, 19.381823], [8.068081, 1.5025, 23.892241], [3.852203, 0.0, 15.050661], [7.261567, 0.0, 19.561079], [10.670931, 0.0, 24.071497], [11.093224, 1.5025, 15.11333], [14.502588, 1.5025, 19.623748], [17.911952, 1.5025, 24.134166], [5.44165, 0.0, 17.273358], [8.851014, 0.0, 21.783776], [12.260378, 0.0, 26.294194], [12.851716, 1.5025, 17.210689], [16.26108, 1.5025, 21.721107], [19.670444, 1.5025, 26.231525], [15.261137, 0.0, 17.500807], [18.670501, 0.0, 22.011225], [7.428777, 0.0, 26.521643], [8.044499, 1.5025, 17.452613], [11.453863, 1.5025, 21.963031], [14.863227, 1.5025, 26.473449], [10.406493, 0.0, 17.402182], [13.815857, 0.0, 21.9126], [17.225221, 0.0, 26.423018], [17.662767, 1.5025, 17.473322], [6.421043, 1.5025, 21.98374], [9.830407, 1.5025, 26.494158], [15.210673, 0.0, 13.940018], [3.968949, 0.0, 18.450436], [7.378313, 0.0, 22.960854], [7.979847, 1.5025, 13.893731], [11.389211, 1.5025, 18.404149], [14.798575, 1.5025, 22.914567], [8.734268, 0.0, 18.384001], [12.143632, 0.0, 22.894419], [15.552996, 0.0, 27.404837], [15.965094, 1.5025, 18.430287], [19.374458, 1.5025, 22.940705], [2.287942, 1.5025, 0.013069], [10.277345, 0.0, 15.603234], [13.686709, 0.0, 20.113652], [17.096073, 0.0, 24.62407], [17.587094, 1.5025, 15.602835], [6.34537, 1.5025, 20.113253], [9.754734, 1.5025, 24.623671], [13.667595, 0.0, 16.720784], [17.076959, 0.0, 21.231202], [5.835235, 0.0, 25.74162], [6.357846, 1.5025, 16.721183], [9.76721, 1.5025, 21.231601], [13.176574, 1.5025, 25.742019]]}, "structure_after_relaxing_A": {"symbols": ["O", "O", "O", "O", "O", "O", "O", "O", "O", "O", "O", "O", "O", "O", "O", "O", "O", "O", "O", "O", "O", "O", "O", "O", "O", "O", "O", "O", "O", "O", "O", "O", "O", "O", "O", "O", "In", "In", "In", "Al", "Al", "Al", "Al", "Al", "Al", "Al", "Al", "Al", "Al", "Al", "Al", "Ga", "Ga", "Ga", "Al", "Al", "Al", "Ga", "Ga", "Ga", "O", "O", "O", "O", "O", "O", "O", "O", "O", "O", "O", "O", "O", "O", "O", "O", "O", "O", "O", "O", "O", "O", "O", "O", "O", "O", "O", "O", "O", "O", "O", "O", "O", "O", "O", "O", "Al", "Al", "Al", "Al", "Al", "Al", "Al", "Al", "Al", "Al", "Al", "Al", "Al", "Al", "Al", "Ga", "Ga", "Ga", "Al", "Al", "Al", "Ga", "Ga", "Ga"], "cell": [[14.651088, 0.0, 0.0], [0.0, 3.005, 0.0], [5.844792, 0.0, 27.438054]], "positions": [[3.072346, 0.0, 1.130979], [6.484119, 0.0, 5.729568], [9.919511, 0.0, 10.36681], [10.737489, 1.5025, 0.948735], [14.134032, 1.5025, 5.555894], [2.890184, 1.5025, 10.236291], [13.046235, 0.0, 0.970119], [1.791284, 0.0, 5.589097], [5.226778, 0.0, 10.209585], [5.72778, 1.5025, 1.207855], [9.153886, 1.5025, 5.837559], [12.611853, 1.5025, 10.495552], [8.35384, 0.0, 1.214435], [11.766776, 0.0, 5.823479], [15.186654, 0.0, 10.43631], [0.733248, 1.5025, 1.287978], [4.14403, 1.5025, 5.898944], [7.575094, 1.5025, 10.542084], [10.078812, 0.0, 3.356294], [13.494645, 0.0, 7.977579], [16.687378, 0.0, 12.698929], [2.542111, 1.5025, 3.418589], [5.958375, 1.5025, 8.040726], [9.392703, 1.5025, 12.675136], [4.881559, 0.0, 3.746327], [8.291181, 0.0, 8.37273], [11.793343, 0.0, 12.957382], [12.565203, 1.5025, 3.648098], [15.971972, 1.5025, 8.280103], [4.619515, 1.5025, 12.898278], [14.834093, 0.0, 3.596836], [3.59652, 0.0, 8.219798], [6.960814, 0.0, 12.85417], [7.254227, 1.5025, 3.610146], [10.676852, 1.5025, 8.239643], [14.280809, 1.5025, 12.933822], [4.956241, 0.0, 0.022102], [8.391316, 0.0, 4.647717], [11.831025, 0.0, 9.303762], [18.238639, 1.5025, 27.429559], [1.135702, 1.5025, 4.596667], [4.560603, 1.5025, 9.257894], [13.206778, 0.0, 4.612059], [1.973048, 0.0, 9.231952], [5.306001, 0.0, 13.838244], [5.558762, 1.5025, 4.677094], [8.973026, 1.5025, 9.297136], [12.522441, 1.5025, 13.859466], [14.613885, 0.0, 1.805893], [3.370953, 0.0, 6.415549], [6.792257, 0.0, 11.043931], [7.44061, 1.5025, 1.764034], [10.866894, 1.5025, 6.388946], [14.330419, 1.5025, 11.065867], [3.324784, 0.0, 2.917374], [6.735344, 0.0, 7.520683], [10.185137, 0.0, 12.158663], [10.958527, 1.5025, 2.797778], [14.372283, 1.5025, 7.404232], [2.953315, 1.5025, 12.118746], [13.529272, 0.0, 14.882584], [16.947812, 0.0, 19.432254], [5.692986, 0.0, 23.941402], [6.259825, 1.5025, 14.827174], [9.691537, 1.5025, 19.361115], [13.118455, 1.5025, 23.828702], [8.656856, 0.0, 14.805016], [12.093167, 0.0, 19.333629], [15.489506, 0.0, 23.856175], [15.910546, 1.5025, 14.844872], [4.658717, 1.5025, 19.381823], [8.038896, 1.5025, 23.872564], [3.849005, 0.0, 15.028761], [7.261567, 0.0, 19.561079], [10.677855, 0.0, 24.100287], [11.078144, 1.5025, 15.0941], [14.502588, 1.5025, 19.623748], [17.902531, 1.5025, 24.12647], [5.437171, 0.0, 17.265028], [8.851014, 0.0, 21.783776], [12.502401, 0.0, 26.214523], [12.84662, 1.5025, 17.197694], [16.26108, 1.5025, 21.721107], [19.649531, 1.5025, 26.230711], [15.248969, 0.0, 17.488676], [18.670501, 0.0, 22.011225], [7.335121, 0.0, 26.582553], [8.032468, 1.5025, 17.448275], [11.453863, 1.5025, 21.963031], [14.996218, 1.5025, 26.494741], [10.397652, 0.0, 17.391614], [13.815857, 0.0, 21.9126], [17.281714, 0.0, 26.425436], [17.65886, 1.5025, 17.464828], [6.421043, 1.5025, 21.98374], [9.63447, 1.5025, 26.435066], [15.216456, 0.0, 13.91253], [3.968949, 0.0, 18.450436], [7.359192, 0.0, 22.943268], [7.951189, 1.5025, 13.864782], [11.389211, 1.5025, 18.404149], [14.797544, 1.5025, 22.88537], [8.730602, 0.0, 18.368812], [12.143632, 0.0, 22.894419], [15.64857, 0.0, 27.440347], [15.957157, 1.5025, 18.41251], [19.374458, 1.5025, 22.940705], [2.154026, 1.5025, 0.084988], [10.260017, 0.0, 15.579166], [13.686709, 0.0, 20.113652], [17.094753, 0.0, 24.631482], [17.590207, 1.5025, 15.587023], [6.34537, 1.5025, 20.113253], [9.716909, 1.5025, 24.57924], [13.655484, 0.0, 16.686148], [17.076959, 0.0, 21.231202], [5.79913, 0.0, 25.741043], [6.34992, 1.5025, 16.697538], [9.76721, 1.5025, 21.231601], [13.378519, 1.5025, 25.665122]]}}, "run_times": ["r²SCAN relaxation of a strained layer in the DFT code, 2 runs (20 atoms): 22 to 51 s each on 16 vCPUs (AMD EPYC, Intel Xeon).", "r²SCAN bands and permittivity of a strained layer in the DFT code, 2 runs (20 atoms): 35 to 63 s each on 16 vCPUs (AMD EPYC, Intel Xeon).", "r²SCAN, HSE06, dielectric-dependent hybrid and spin–orbit levels of a strained layer in the DFT code, 2 runs (20 atoms): 28 to 45 s each on 16 vCPUs (AMD EPYC).", "r²SCAN relaxation of the superlattice (120 atoms): 46 s on 16 vCPUs (AMD EPYC)."]}